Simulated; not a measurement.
{"formula": "La3Rh2Ge4", "space_group": "C2/m", "property": "orbital make-up of the electronic states", "method": {"name": "r²SCAN, with Löwdin's projections of the states", "program": "our DFT code", "known_error": "In our tests on 61 crystals, our DFT code and VASP agreed within 0.05 eV on a centre and 1 point on a share nine times in ten, but another choice of orbitals often changes a share by 10 to 60% of itself, and typically moves a centre by 0.1 eV, or by 0.3 for an early metal's d and 0.7 for a metal's p."}, "notes": ["Our DFT code projects the states on free atoms' orbitals, made orthogonal by Löwdin's method, and our own script averages over energy, so counts and shares are approximate.", "A shell's centre is the mean energy of the middle 80% of its filled states, over all its element's atoms, and its marks are the means around their 10% and 90% points. Its count includes its share of the bonds, so a formally empty shell has one too.", "Energies are from the Fermi level, and states are counted down to −12 eV, or −17 for La 5d, Ge 4s and Ge 4p. A shell may have gaps between its marks, so its centre is a mean and needn't be a level. Weight in a distant band can pull a mark far out, and the centre too.", "Densities of states are of both spins, and are converged to about 5%, except beside narrow peaks and in dips. Those at the Fermi level are averaged over about 0.1 eV, so beside a steep edge they take in its tail.", "The rest of the states lies in shells that aren't named, such as most elements' outer s, or in no orbital, as between the atoms. Most metals' empty p shells aren't projected on, so their neighbours' counts and shares take in part of that weight.", "The d shell of La is wide enough to take in part of the neighbours' states, so its weight in the filled states and at the Fermi level can be too high.", "The f shell of La is empty in the free atom, so its count is mixed in from other states, and its weight in the filled states and at the Fermi level depends much on the projection."], "structure": {"cell": {"a": 11.634, "b": 4.315, "c": 8.501, "beta": 109.71}, "sites": [["La", "2a", 0, 0, 0], ["La", "4i", 0.3869, 0, 0.313], ["Rh", "4i", 0.3012, 0, 0.6352], ["Ge", "4i", 0.108, 0, 0.3927], ["Ge", "4i", 0.2861, 0, 0.9245]], "relaxed_in": "r²SCAN", "starting_structure": "a calculated one, made by putting other elements into a structure from the Materials Project or the Crystallography Open Database and relaxing it with the learned potential PET-OMat"}, "values": {"filled_shells": {"La 5d": {"electrons_per_atom": 2.1, "centre_eV": -2.44, "lower_mark_eV": -7.7, "upper_mark_eV": -0.4}, "La 4f": {"electrons_per_atom": 0.2, "centre_eV": -1.69, "lower_mark_eV": -5.0, "upper_mark_eV": -0.3}, "Rh 4d": {"electrons_per_atom": 8.3, "centre_eV": -2.82, "lower_mark_eV": -4.4, "upper_mark_eV": -1.2}, "Ge 4s": {"electrons_per_atom": 1.4, "centre_eV": -8.68, "lower_mark_eV": -9.8, "upper_mark_eV": -4.8}, "Ge 4p": {"electrons_per_atom": 2.7, "centre_eV": -2.72, "lower_mark_eV": -5.0, "upper_mark_eV": -0.7}}, "states_at_the_fermi_level_per_eV_per_atom": 0.45, "mean_states_per_eV_per_atom_in_ranges_from_the_fermi_level": {"−1.5 to 0 eV": 0.63, "−0.3 to 0 eV": 0.4, "0 to 0.3 eV": 0.57, "0 to 1.5 eV": 0.58}, "shares_at_the_fermi_level_percent": {"La 5d": 48, "Ge 4p": 21, "Rh 4d": 18, "La 4f": 6, "Ge 4s": 2, "the rest": 6}, "states_at_the_fermi_level_per_eV_per_atom_of_its_element": {"La 5d": 0.64, "La 4f": 0.075, "Rh 4d": 0.36, "Ge 4s": 0.023, "Ge 4p": 0.22}}, "ground_state": {"method": "r²SCAN", "program": "our DFT code", "energy_above_hull_meV_per_atom": 31, "magnetic_order": "none"}, "notes_on_the_results": {"notes": ["Within 1.5 eV of the Fermi level the density of states, per eV and atom and averaged over about 0.1 eV, is highest (0.94) at −0.90 eV. Within 1.5 eV of the Fermi level it is lowest (0.38) at −0.15 eV."]}, "run_times": {"this_property": ["Our DFT code, r²SCAN single point with density of states (9 atoms, 405 k-points, 2,048-point k-mesh for the density of states): 43 s on 16 vCPUs (AMD EPYC)."]}}